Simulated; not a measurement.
{"formula": "Zn3In2Se6", "space_group": "R3", "property": "spontaneous polarisation and its reversal", "method": {"name": "r²SCAN+rVV10, by the Berry phase along a path from a relaxed non-polar structure, at 0 K", "program": "The DFT code, with our own scripts for that structure, the path, the branch and the barrier", "known_error": "In our tests on 22 ferroelectric phases, the polarisation at 0 K was typically 28% from the one measured at finite temperature and usually too high, by half or more in all five with barriers under 5 meV per atom. At worst it was 6.6 times the measured one in SrBi₂Ta₂O₉ and 3.5 times in Sn₂P₂S₆, or 1.9 and 2.3 times other published values, which we took up only after seeing those misses. No measurement tests the barrier or the field."}, "notes": ["The polarisation is the change from the reference, a non-polar structure halfway to the reversed crystal, on the one branch that the Berry phase follows over 7 points of a path from there to the crystal, which are interpolated and not relaxed. It is the charge that this route carries, and one that moves other atoms, or turns whole molecules, can give another size or the opposite sign.", "The reference was relaxed with its symmetry held, and is given with its own axes, origin and order of sites.", "The shifts of the crystal's sites run from the reference to the crystal, and are measured from the mean of the Se atoms.", "The reference is the top of the path. Another route could be easier.", "The ideal field comes from the path's steepest slope of the energy against the polarisation, with the whole crystal turning over at once. Real crystals switch at far lower fields, by moving the walls between domains, if they don't break down first.", "Of four far references that were found, DFT was given only the two that a learned potential, PET-OMat, chose after relaxing each itself. No value here is the potential's.", "References were sought only in the crystal's primitive cell. An antipolar order that needs a larger cell wasn't tried, and could lie far lower, even below the crystal.", "The remaining notes are on the crystal's structure and ground state.", "The gap in r²SCAN+rVV10 is typically 20 to 30% too narrow, by our tests."], "caution": "Some of these results are doubtful; see the notes after them.", "values": {"spontaneous_polarisation_μC_per_cm2": 55.9, "switching_barrier_upper_bound_meV_per_atom": 117, "polar_well_depth_upper_bound_meV_per_atom": 117, "ideal_switching_field_upper_bound_MV_per_cm": 29.4, "its_components_along_the_axes_μC_per_cm2": {"c": 55.9}, "quanta_between_branches_μC_per_cm2": {"c": 115}, "shifts_along_the_polarisation_Å": {"Zn": 0.85, "In1": 0.87, "In2": 0.69, "Se1": 0.11, "Se2": 0.33, "Se3": -0.38, "Se4": -0.02}, "reference_band_gap_eV": 1.06, "reference_energy_above_the_crystal_meV_per_atom": 117, "reference_structure": {"space_group": "R32", "cell": {"a": 7.198, "c": 18.44}, "sites": [["Zn", "9d", 0.3359, 0, 0], ["In", "6c", 0, 0, 0.1712], ["Se", "3a", 0, 0, 0], ["Se", "6c", 0, 0, 0.3209], ["Se", "9e", 0.2891, 0, 0.5]]}}, "structure": {"cell": {"a": 6.956, "c": 19.848}, "sites": [["Zn", "9b", 0.0016, 0.3139, 0], ["In", "3a", 0, 0, 0.1632], ["In", "3a", 0, 0, 0.4964], ["Se", "3a", 0, 0, 0.2957], ["Se", "3a", 0, 0, 0.6279], ["Se", "3a", 0, 0, 0.9503], ["Se", "9b", 0.0363, 0.3699, 0.456]], "relaxed_in": "r²SCAN+rVV10", "starting_structure": "a calculated one, made by putting other elements into a structure from the Materials Project or the Crystallography Open Database and relaxing it with the learned potential PET-OMat"}, "ground_state": {"method": "r²SCAN+rVV10", "program": "dft", "energy_above_hull_meV_per_atom": 19, "magnetic_order": "none"}, "notes_on_the_results": {"notes": ["The path has a gap at every point that was calculated.", "The search went on to far references, which take a large shear, or a shift of over 1.2 Å for some atom or 0.56 Å as a root mean square. Their paths' values are printed only for comparison, since a real crystal may well not switch by so long a route.", "A far one, in space group P-1, lies 310 meV per atom above the crystal. Its unrelaxed path's barrier is 400 meV per atom, and it carries 55.9 μC/cm².", "A far one, in space group P-1, lies 319 meV per atom above the crystal. Its unrelaxed path's barrier is 416 meV per atom, and it carries 55.9 μC/cm²."]}, "run_times": {"this_property": ["r²SCAN+rVV10 relaxation, 2 runs (11 atoms, 50 k-points): 13 s (2 steps) and 31 s (8 steps) on 4 vCPUs (AMD EPYC).", "r²SCAN+rVV10 relaxation, 4 runs (11 atoms): from 14 s (80 k-points, 5 steps) to 31 s (48 k-points, 15 steps) on 16 vCPUs (AMD EPYC), summing to 92 s.", "r²SCAN+rVV10 single point (11 atoms, 162 k-points): 15 s on 4 vCPUs (AMD EPYC).", "r²SCAN+rVV10 single point, 2 runs (11 atoms, 150 k-points): 16 to 17 s each on 16 vCPUs (AMD EPYC).", "r²SCAN+rVV10 single point with band energies, 2 runs (11 atoms, 50 k-points): 9 s (bands at 3 k-points) and 19 s (bands at 32 k-points) on 4 vCPUs (AMD EPYC).", "r²SCAN+rVV10 single point with band energies, 6 runs (11 atoms, 100 k-points): from 11 s (bands at 89 k-points) to 19 s (bands at 302 k-points) on 16 vCPUs (AMD EPYC), summing to 82 s.", "r²SCAN+rVV10 single point with Berry-phase polarisation, 7 runs (11 atoms, 5×5×5 k-mesh): 21 to 27 s each on 4 vCPUs (AMD EPYC), summing to 2.8 min.", "r²SCAN+rVV10 single point with Berry-phase polarisation, 19 runs (11 atoms, 5×5×5 k-mesh): 8 to 18 s each on 16 vCPUs (AMD EPYC), summing to 4.0 min.", "The learned potential PET-OMat, screening of polarisation-switching paths (11 atoms, 4 paths): 27 s on 4 vCPUs (AMD EPYC).", "Together these used 2.3 vCPU-hours."]}}